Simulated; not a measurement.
{"formula": "Sr3Au2As4", "space_group": "C2/m", "property": "orbital make-up of the electronic states", "method": {"name": "r²SCAN+rVV10, with Löwdin's projections of the states", "program": "our DFT code", "known_error": "In our tests on 61 crystals, our DFT code and VASP agreed within 0.05 eV on a centre and 1 point on a share nine times in ten, but another choice of orbitals often changes a share by 10 to 60% of itself, and typically moves a centre by 0.1 eV, or by 0.3 for an early metal's d and 0.7 for a metal's p."}, "notes": ["Our DFT code projects the states on free atoms' orbitals, made orthogonal by Löwdin's method, and our own script averages over energy, so counts and shares are approximate.", "A shell's centre is the mean energy of the middle 80% of its filled states, over all its element's atoms, and its marks are the means around their 10% and 90% points. Its count includes its share of the bonds, so a formally empty shell has one too.", "Energies are from the Fermi level, and states are counted down to −12 eV, or −17 for As 4s and As 4p. A shell may have gaps between its marks, so its centre is a mean and needn't be a level. Weight in a distant band can pull a mark far out, and the centre too.", "Densities of states are of both spins, and are converged to about 5%, except beside narrow peaks and in dips. Those at the Fermi level are averaged over about 0.1 eV, so beside a steep edge they take in its tail.", "The rest of the states lies in shells that aren't named, such as most elements' outer s, or in no orbital, as between the atoms. Most metals' empty p shells aren't projected on, so their neighbours' counts and shares take in part of that weight.", "The empty d shell of Sr is projected on for the shares, and not for the counts.", "The d shell of Sr is wide enough to take in part of the neighbours' states, so its weight at the Fermi level can be too high.", "These states are calculated without spin–orbit coupling, which would split Au 5d."], "values": {"filled_shells": {"Au 5d": {"electrons_per_atom": 9.7, "centre_eV": -5.0, "lower_mark_eV": -5.9, "upper_mark_eV": -3.5}, "As 4s": {"electrons_per_atom": 1.8, "centre_eV": -10.83, "lower_mark_eV": -13.0, "upper_mark_eV": -5.2}, "As 4p": {"electrons_per_atom": 4.2, "centre_eV": -2.89, "lower_mark_eV": -6.2, "upper_mark_eV": -0.7}}, "states_at_the_fermi_level_per_eV_per_atom": 0.089, "mean_states_per_eV_per_atom_in_ranges_from_the_fermi_level": {"−1.5 to 0 eV": 0.51, "−0.3 to 0 eV": 0.22, "0 to 0.3 eV": 0.13, "0 to 1.5 eV": 0.22}, "shares_at_the_fermi_level_percent": {"As 4p": 62, "Sr 4d": 13, "As 4s": 8, "Au 5d": 6, "the rest": 10}, "states_at_the_fermi_level_per_eV_per_atom_of_its_element": {"Sr 4d": 0.036, "Au 5d": 0.026, "As 4s": 0.016, "As 4p": 0.12}}, "structure": {"cell": {"a": 11.587, "b": 4.455, "c": 8.962, "beta": 103.46}, "sites": [["Sr", "2a", 0, 0, 0], ["Sr", "4i", 0.3502, 0, 0.343], ["Au", "4i", 0.37, 0, 0.7302], ["As", "4i", 0.0735, 0, 0.3689], ["As", "4i", 0.2926, 0, 0.9729]], "relaxed_in": "r²SCAN+rVV10", "starting_structure": "a calculated one from the Alexandria database"}, "ground_state": {"method": "r²SCAN+rVV10", "program": "our DFT code", "energy_above_hull_meV_per_atom": 79, "magnetic_order": "none"}, "notes_on_the_results": {"notes": ["Within 1.5 eV of the Fermi level the density of states, per eV and atom and averaged over about 0.1 eV, is highest (0.81) at −1.25 eV. It stays above half of that from −1.73 to −0.68 eV, which reaches beyond those 1.5 eV. Within 1.5 eV of the Fermi level it is lowest (0.059) at +0.05 eV."]}, "run_times": {"this_property": ["Our DFT code, r²SCAN+rVV10 single point with density of states, 2 runs (9 atoms, 324 k-points, 2,048-point k-mesh for the density of states): 54 s each on 16 vCPUs (AMD EPYC).", "Of these, the runs added for the analysis of the shells (methods run: r²SCAN+rVV10) used 14 vCPU-minutes.", "Of these, the runs added for the analysis of the Fermi level (methods run: r²SCAN+rVV10) used 14 vCPU-minutes.", "A calculation may also rest on runs that weren't added for it."]}}